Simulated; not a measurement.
{"formula": "Au3ZnGa", "space_group": "P2_1/m", "property": "Mössbauer parameters", "of": {"nucleus": "197Au"}, "method": {"name": "r²SCAN", "program": "dft", "known_error": "Those of linear gold(I) were 11 to 38% too small, and those of square-planar gold(III) up to 1.9 mm/s off, most of all where the measured one is near zero."}, "notes": ["Spin–orbit coupling is left out, which can move the gradients at and beside Au. In our tests it moved some heavy elements' by next to nothing, and Bi's in Bi₂Se₃ by over half.", "The line was fitted to shifts from −1.47 to +2.45 mm/s, so one outside that range may be further off."], "caution": "Some of these results are doubtful; see the notes after them.", "structure": {"cell": {"a": 5.637, "b": 4.275, "c": 7.338, "beta": 101.28}, "sites": [["Au", "2e", 0.093, 0.25, 0.4019], ["Au", "2e", 0.5698, 0.25, 0.6344], ["Au", "2e", 0.8187, 0.25, 0.0217], ["Zn", "2e", 0.1397, 0.25, 0.7628], ["Ga", "2e", 0.4231, 0.25, 0.1599]], "relaxed_in": "r²SCAN", "starting_structure": "a calculated one from the Alexandria database"}, "values": {"sites": {"Au1": {"isomer_shift_mm_per_s": null, "quadrupole_splitting_mm_per_s": 0.48, "Vzz_1e21_V_per_m2": 4.16, "asymmetry": 0.75, "Vzz_axis": "towards a neighbouring Ga"}, "Au2": {"isomer_shift_mm_per_s": null, "quadrupole_splitting_mm_per_s": 1.35, "Vzz_1e21_V_per_m2": 12.7, "asymmetry": 0.04, "Vzz_axis": "at 66° to its shortest bond (to Ga)"}, "Au3": {"isomer_shift_mm_per_s": null, "quadrupole_splitting_mm_per_s": 0.72, "Vzz_1e21_V_per_m2": 6.78, "asymmetry": 0.18, "Vzz_axis": "at 15° to its shortest bond (to Ga)"}}}, "ground_state": {"method": "r²SCAN", "program": "dft", "energy_above_hull_meV_per_atom": 44, "magnetic_order": "none"}, "notes_on_the_results": {"notes": ["The parameters are for atoms at rest. Velocities are for the γ ray of 77.3 keV. The splitting has the sign of eQVzz, for the ground level's tabulated quadrupole moment Q of +547 mb (Stone, IAEA, INDC(NDS)-0833, 2021). A site's number counts its element's sites in the structure's order.", "At Au1 the isomer shift comes out as +1.37 mm/s.", "At Au2 the isomer shift comes out as +1.69 mm/s.", "At Au3 the isomer shift comes out as +2.79 mm/s.", "At Au3, a coarser mesh of k-points changes the quadrupole splitting by 0.05 mm/s.", "By Löwdin's projections in the DFT code, Au1's d orbitals hold 9.76 electrons, and dxy + dx²−y² − (dxz + dyz)/2 − dz² is +0.02, with z along the axis of Vzz; Au2's d orbitals hold 9.70 electrons, and dxy + dx²−y² − (dxz + dyz)/2 − dz² is −0.03, with z along the axis of Vzz; Au3's d orbitals hold 9.67 electrons, and dxy + dx²−y² − (dxz + dyz)/2 − dz² is +0.01, with z along the axis of Vzz. These counts move charge from anions to cations, so they compare only between sites with like neighbours, and to about 0.03 electron. A positive imbalance makes Vzz more positive, but uneven p orbitals, which aren't counted, often outweigh it.", "The isomer shift is against a source in Pt, from the density at the nucleus by a straight line that is fitted to the measured shifts of 12 sites. It misses those by nearly a fifth of their range, so the shift isn't given as a value."]}, "run_times": {"this_property": ["r²SCAN single point with electric field gradients (10 atoms, 2,240 k-points): 35 s on 16 vCPUs (Intel Xeon).", "r²SCAN single point with electric field gradients on a coarser k-mesh as a check (10 atoms, 1,080 k-points): 86 s on 4 vCPUs (Intel Xeon).", "r²SCAN single point (10 atoms, 480 k-points): 20 s on 16 vCPUs (AMD EPYC).", "Together these used 20 vCPU-minutes."]}}